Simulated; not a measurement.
{"formula": "Mg3VIr4", "space_group": "P4/mmm", "property": "Mössbauer parameters", "of": {"nucleus": "193Ir"}, "method": {"name": "r²SCAN", "program": "dft", "known_error": "These runs use's own PAW data, which differ from the ground state's."}, "notes": ["Spin–orbit coupling is left out, which can move the gradients at and beside Ir. In our tests it moved some heavy elements' by next to nothing, and Bi's in Bi₂Se₃ by over half.", "Where the asymmetry is near 1, the signs and Vzz's axis say little."], "structure": {"cell": {"a": 4.306, "c": 6.171}, "sites": [["Mg", "1a", 0, 0, 0], ["Mg", "1b", 0, 0, 0.5], ["Mg", "1c", 0.5, 0.5, 0], ["V", "1d", 0.5, 0.5, 0.5], ["Ir", "4i", 0, 0.5, 0.2606]], "relaxed_in": "r²SCAN", "starting_structure": "a guess, made by putting other elements into another crystal's structure, and relaxing or resizing it with learned potentials"}, "values": {"sites": {"Ir": {"isomer_shift_mm_per_s": 0.25, "quadrupole_splitting_mm_per_s": -0.6, "Vzz_1e21_V_per_m2": -3.48, "asymmetry": 0.86, "Vzz_axis": "at right angles to c"}}}, "ground_state": {"method": "r²SCAN", "program": "dft", "energy_above_hull_meV_per_atom": 0, "magnetic_order": "none"}, "notes_on_the_results": {"notes": ["The parameters are for atoms at rest. Velocities are for the γ ray of 73 keV. The splitting has the sign of eQVzz, for the ground level's tabulated quadrupole moment Q of +751 mb (Stone, IAEA, INDC(NDS)-0833, 2021).", "At Ir, a coarser mesh of k-points changes the quadrupole splitting by 0.04 mm/s.", "By Löwdin's projections in the DFT code, Ir's d orbitals hold 8.35 electrons, and dxy + dx²−y² − (dxz + dyz)/2 − dz² is −0.14, with z along the axis of Vzz. These counts move charge from anions to cations, so they compare only between sites with like neighbours, and to about 0.03 electron. A positive imbalance makes Vzz more positive, but uneven p orbitals, which aren't counted, often outweigh it.", "The isomer shift is against Ir metal, from the density at the nucleus by a straight line that is fitted to the measured shifts of 7 sites. So few sites make the known error itself unsure, and five of them are complex ions, which we calculated in salts of our own choice."]}, "run_times": {"this_property": ["r²SCAN single point with electric field gradients (8 atoms, 3,528 k-points): 76 s on 4 vCPUs (Intel Xeon).", "r²SCAN single point with electric field gradients on a coarser k-mesh as a check (8 atoms, 1,694 k-points): 63 s on 4 vCPUs (Intel Xeon).", "r²SCAN single point (8 atoms, 768 k-points): 18 s on 4 vCPUs (AMD EPYC).", "Together these used 10 vCPU-minutes."]}}